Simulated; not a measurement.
{"molecule": "W(iPr)F5", "what": "The cross section and rate for the ionisation of pentafluoro(isopropyl)tungsten by electrons, with its polarisability, in the gas", "formula": "C3H7F5W", "ligands": {"iPr": "isopropyl"}, "about": "Each species is calculated as one molecule in vacuum, in its lowest form found. Molecules are chosen to fill series, and some have never been made.", "series": ["The ions of WF5X, in the gas"], "method": {"structure": "The lowest form found of the neutral, a singlet, from starts that the learned potential OrbMol-v2 proposed. It was relaxed in ωB97X-D3(BJ), in PySCF.", "cross_section": "The binary-encounter-Bethe (BEB) model of Kim and Rudd (Phys. Rev. A 50, 3954), a formula with no fitted constant, on the binding and kinetic energies of Hartree–Fock orbitals from PySCF 2.15.1. Those are in def2-TZVP. The level with the largest share (100%) of the orbital that ωB97X-D3(BJ)'s ion lacks is moved to ωB97M-V's vertical ionisation energy, as is any that lies above that, and the others keep Hartree–Fock's energies, which are often too deep. The rates depend strongly on those levels, so they're rougher than the peak. It's the total over all the ions that a collision gives, but leaves out excitation followed by autoionisation. Orbitals of like energies are listed together. Atoms beyond Ne have that basis uncontracted, and SBKJC core potentials, after Huo and Kim (Chem. Phys. Lett. 319, 576). Ionisation from those cores is left out.", "on_G₀W₀'s_levels": "The same sum, on ωB97X-D3(BJ)'s orbitals in that basis, with their binding energies from PySCF's G₀W₀ (density-fitted, by analytic continuation), and with no level moved. Each estimates a band of the photoelectron spectrum, without spin–orbit coupling, though beyond about 20 eV a real band often breaks up into satellites. Levels that DFT puts deeper than 40 eV only keep DFT's energies, and are marked so. A level's make-up is Löwdin's, in the free atoms' orbitals.", "dipole_and_polarisability": "ωB97M-V without its VV10 term, in PySCF, with all electrons in x2c-TZVPPall and diffuse functions. The polarisability is the electronic part alone, from the dipole in small static fields."}, "checks_against_measurements": ["On 1 measured peak cross section of a transition metal's compound, BEB on Hartree–Fock's levels is off by 0.30 Å² (2.0%), but that is too few to judge. BEB on G₀W₀'s levels is off by 9.7%.", "The rates, and the cross sections away from the peak, aren't checked.", "On 23 measured first photoelectron bands of transition metals' compounds (mostly closed shells), G₀W₀ is off by a mean of 0.25 eV (2.6%) and at most 0.7 eV, which passes the limit of 5% that was set beforehand. Their deeper levels aren't checked.", "On 16 measured polarisabilities (of hydrides, halides, three metallocenes and OsO4), ωB97M-V is off by a mean of 0.31 Å³ (3.6%), which passes the limit of 6% that was set beforehand, as do its trends. It had no case like this one, so this counts as unchecked."], "vertical_ionisation_energy_eV": {"ωB97M-V": 10.65, "PBE0-D3(BJ)": 10.46, "r²SCAN-D4": 10.2, "B2GP-PLYP-D3(BJ)": 10.61}, "Hartree–Fock_orbitals_[binding_eV,kinetic_eV,electrons]": [[12.1, 45.5, 2, "moved to the ionisation energy"], [14.2, 33.0, 4], [15.4, 29.6, 2], [16.0, 34.7, 2], [16.7, 47.8, 2], [17.0, 60.7, 2], [17.3, 86.6, 4], [17.9, 75.1, 4], [18.1, 83.0, 4], [18.7, 78.0, 6], [19.4, 70.4, 2], [20.1, 70.0, 4], [20.8, 73.5, 4], [21.3, 76.5, 2], [22.8, 35.7, 2], [26.4, 35.1, 2], [29.9, 35.4, 2], [42.8, 107.7, 6], [43.8, 103.6, 4], [60.2, 50.6, 6], [100.7, 37.1, 2], [306.5, 435.9, 6], [716.0, 1013.4, 10]], "BEB_cross_section_Å²": {"12 eV": 0.123, "15 eV": 0.483, "20 eV": 2.28, "30 eV": 7.11, "50 eV": 12.3, "70 eV": 14.2, "100 eV": 15.0, "200 eV": 13.3, "500 eV": 8.55, "1000 eV": 5.39}, "its_peak": {"eV": 103, "Å²": 15.0}, "BEB_rate_coefficient_for_Maxwellian_electrons_m³_per_s": {"kT = 2 eV": {"value": 8.9e-17, "with_the_methods'_highest_and_lowest_ionisation_energies": [8.9e-17, 1.1e-16]}, "kT = 3 eV": {"value": 1e-15, "with_the_methods'_highest_and_lowest_ionisation_energies": [1e-15, 1.1e-15]}, "kT = 5 eV": {"value": 9.3e-15, "with_the_methods'_highest_and_lowest_ionisation_energies": [9.3e-15, 9.8e-15]}, "kT = 10 eV": {"value": 6.8e-14, "with_the_methods'_highest_and_lowest_ionisation_energies": [6.8e-14, 6.9e-14]}}, "on_G₀W₀'s_levels": {"G₀W₀_levels_[binding_eV,kinetic_eV,electrons,make-up]": [[10.8, 48.4, 2, "44% C 2p"], [13.1, 34.8, 4, "63% C 2p, 32% H 1s"], [14.3, 37.9, 2, "50% C 2p, 32% H 1s"], [14.4, 83.2, 4, "84% F 2p"], [14.6, 69.7, 2, "65% F 2p, 23% C 2p"], [14.8, 77.4, 2, "78% F 2p"], [15.1, 62.9, 2, "57% F 2p, 28% C 2p"], [15.4, 81.9, 6, "90% F 2p"], [16.0, 63.3, 4, "60% F 2p, 25% C 2p"], [16.0, 79.6, 2, "90% F 2p"], [16.3, 64.6, 2, "69% F 2p, 20% C 2p"], [16.8, 60.7, 2, "57% F 2p, 21% C 2p"], [17.3, 70.0, 2, "72% F 2p"], [17.5, 59.9, 2, "58% F 2p"], [17.9, 72.0, 4, "75% F 2p"], [18.3, 77.0, 2, "74% F 2p"], [20.1, 35.9, 2, "31% C 2s, 29% H 1s"], [23.1, 36.0, 2, "48% C 2s, 32% H 1s"], [25.6, 36.1, 2, "64% C 2s, 23% H 1s"], [36.3, 109.2, 6, "94% F 2s"], [37.1, 104.3, 4, "84% F 2s"], [53.8, 50.3, 6, "96% W 5p", "DFT's"], [89.6, 37.5, 2, "97% W 5s", "DFT's"], [280.3, 435.5, 6, "99% C 1s", "DFT's"], [674.4, 1012.9, 10, "100% F 1s", "DFT's"]], "BEB_cross_section_Å²": {"12 eV": 0.101, "15 eV": 0.698, "20 eV": 3.83, "30 eV": 9.66, "50 eV": 15.4, "70 eV": 17.5, "100 eV": 18.1, "200 eV": 15.8, "500 eV": 10.0, "1000 eV": 6.27}, "its_peak": {"eV": 97, "Å²": 18.1}, "BEB_rate_coefficient_for_Maxwellian_electrons_m³_per_s": {"kT = 2 eV": 1.2e-16, "kT = 3 eV": 1.5e-15, "kT = 5 eV": 1.4e-14, "kT = 10 eV": 9.2e-14}, "agreement": "Its first level, at 10.81 eV, is 2% above ωB97M-V's vertical ionisation energy without its spin–orbit shift. Its peak is 21% above that on Hartree–Fock's levels, and its rate at kT = 3 eV is 50% above theirs."}, "in_ωB97M-V": {"dipole_moment_D": 3.03, "mean_polarisability_Å³": 12.7}, "atoms_in_ωB97X-D3(BJ)_Å": "W 0.000 0.000 0.000; C 1.147 -2.646 1.179; C 1.355 -1.626 0.073; C 1.308 -2.223 -1.342; H 0.199 -3.186 1.048; H 1.965 -3.385 1.166; H 1.145 -2.166 2.169; H 2.312 -1.098 0.222; H 1.482 -1.474 -2.131; H 2.107 -2.977 -1.433; H 0.348 -2.724 -1.538; F 0.814 0.372 1.634; F -1.177 -1.434 0.095; F -0.657 0.192 -1.723; F -1.388 0.885 0.864; F 1.343 1.061 -0.703", "run_times": ["ωB97X-D3(BJ) relaxations of a neutral species, with its vibrations, and its single points in four functionals and with spin–orbit coupling, and its ions at that structure, its Hartree–Fock orbitals and its dipole in small fields, in PySCF (16 atoms): 1,335 s on 8 vCPUs (AMD EPYC).", "ωB97X-D3(BJ) single points of a neutral and its cation, with the neutral's Hartree–Fock orbitals and G0W0 levels, in PySCF (16 atoms): 145 s on 8 vCPUs (AMD EPYC)."]}